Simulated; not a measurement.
{"formula": "CoMn3(PO4)4", "space_group": "Pm", "property": "band gap", "method": {"name": "HSE06, without phonons or spin–orbit coupling", "program": "dft", "known_error": "In our tests on 44 magnetic insulators of 3d metals, HSE06 missed the measured gap, mostly an edge of absorption, by 0.7 eV on average, and was usually too wide."}, "notes": ["The least direct gap is taken within one spin.", "Coordinates of k are in the reciprocal axes of the conventional cell.", "The remaining notes are on the crystal's structure and ground state.", "r²SCAN+U can choose the wrong magnetic order, or give one to a crystal that really has none."], "values": {"band_gap_eV": 2.17, "gap_type": "indirect", "valence_top_at": "zone-boundary point k = (0.5, 0, 0)", "conduction_bottom_at": "zone-boundary point k = (0.5, 0.5, −0.5)", "least_direct_gap_eV": 2.3, "least_direct_gap_at": "zone-boundary point k = (0.5, 0, 0)", "sizes_of_the_largest_moments_within_atomic_spheres_μB": {"Mn": 3.29, "Co": 3.07, "O": 0.14}}, "structure": {"cell": {"a": 4.783, "b": 5.9, "c": 9.66, "beta": 90.1}, "sites": [["Co", "1a", 0.0313, 0, -0.003], ["Mn", "1a", 0.3905, 0, 0.4886], ["Mn", "1b", 0.552, 0.5, 0.0551], ["Mn", "1b", 0.8921, 0.5, 0.5596], ["P", "1a", 0.5784, 0, 0.1797], ["P", "1a", 0.8696, 0, 0.6779], ["P", "1b", 0.0849, 0.5, 0.8713], ["P", "1b", 0.37, 0.5, 0.3691], ["O", "1a", 0.1844, 0, 0.6519], ["O", "1a", 0.2645, 0, 0.1542], ["O", "1a", 0.6322, 0, 0.3354], ["O", "1a", 0.8237, 0, 0.8345], ["O", "1b", 0.129, 0.5, 0.7142], ["O", "1b", 0.322, 0.5, 0.2127], ["O", "1b", 0.6852, 0.5, 0.3954], ["O", "1b", 0.7678, 0.5, 0.8953], ["O", "2c", 0.2321, 0.295, 0.9401], ["O", "2c", 0.222, 0.2964, 0.4388], ["O", "2c", 0.73, 0.2029, 0.1091], ["O", "2c", 0.7216, 0.2039, 0.6088]], "relaxed_in": "r²SCAN+U (U = 2.3 eV on Co and 1.7 eV on Mn)", "starting_structure": "a calculated one from the Materials Project"}, "ground_state": {"method": "r²SCAN+U", "program": "dft", "energy_above_hull_meV_per_atom": 27, "band_gap_eV": 0.74, "magnetic_order": "ferrimagnetic", "kind_of_order_is_decided_in_this_method": false}, "notes_on_the_results": {"notes": ["Both edges belong to the spin of the negative moments."]}, "run_times": {"this_property": ["HSE06 single point with band energies (24 atoms, 30 k-points, bands at 6 k-points, spin-polarised): 89 s on 16 vCPUs (AMD EPYC)."]}}